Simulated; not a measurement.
{"formula": "La8P3OTe4", "space_group": "R-3m", "property": "optical response and colour of a metal", "method": {"name": "r²SCAN+rVV10", "program": "dft", "known_error": "In our tests on 21 metals, its reflectance near 633 nm missed the measured one by 4 percentage points in the median, but by 19 to 28 in copper, TiN and AuAl₂, and in an earlier test by 38 in VN."}, "notes": ["The spectrum is that of independent particles, without local fields or spin–orbit coupling. The free electrons' damping isn't calculated, but taken as 0.1 eV. The transitions between bands are smeared by 0.1 eV, and their lifetimes, which would smooth peaks and dips, are left out.", "A reflectance is a flat surface's at normal incidence, and the colour is that of its mirror reflection in daylight. They and ε are means over polarisations. The film is free-standing and has that mean ε, and the sunlight is AM1.5G. The sphere is far smaller than the wavelength, and a value for a range is a mean over photon energy. The dip is the lowest clear local minimum from 390 to 750 nm, and its place is only rough.", "r²SCAN+rVV10 misplaces the f levels of La, so the transitions from or to them are unreliable.", "The lowest plasmon is taken as the first energy at which ε₁ rises through zero with an ε₂ under 2, or under 5 if that zero is sharp. The strongest peak of energy loss can lie far higher."], "structure": {"cell": {"a": 8.523, "c": 22.153}, "sites": [["La", "6c", 0, 0, 0.2387], ["La", "18h", 0.16, 0.84, 0.5688], ["P", "9d", 0.5, 0, 0.5], ["O", "3b", 0, 0, 0.5], ["Te", "3a", 0, 0, 0], ["Te", "9e", 0.5, 0, 0]], "relaxed_in": "r²SCAN+rVV10", "starting_structure": "a calculated one from the Alexandria database"}, "values": {"unscreened_plasma_energy_of_free_electrons_eV": 2.43, "least_unscreened_plasma_energy_over_polarisations_eV": 1.6, "polarisation_of_plasmon_and_onset": "across c", "lowest_plasmon_eV": 1.62, "interband_onset_eV": null, "width_of_clear_window_above_plasmon_eV": 0.0, "reflectance_percent": {"450 nm": 26, "550 nm": 24, "633 nm": 17, "650 nm": 16}, "permittivity_at_633_nm": {"ε1": 4.8, "ε2": 2.4}, "dip_in_reflectance": {"wavelength_nm": 700, "reflectance_percent": 13}, "interband_ε2": {"0.5 eV": 18, "0.75 eV": 19, "1 eV": 13, "1.25 eV": 8.3, "1.5 eV": 4.8, "2 eV": 2.4, "3 eV": 5.5, "5 eV": 8.0}, "colour_CIELAB": {"L*": 55, "a*": -7, "b*": -5, "C*": 9}, "sunlight_absorbed_by_an_opaque_piece_percent": 63, "daylight_through_a_10_nm_film_percent": 65, "width_of_hyperbolic_range_eV": 0.0, "absorption_of_a_small_sphere_in_water_um2_per_um3": {"400 to 700 nm": 9.0, "700 to 1350 nm": 17}, "mean_interband_ε2_from_800_to_2500_nm": 13}, "ground_state": {"method": "r²SCAN+rVV10", "program": "dft", "energy_above_hull_meV_per_atom": 96, "magnetic_order": "none"}, "notes_on_the_results": {"notes": ["The free electrons' plasma energy is 2.43 eV (2.8 across c and 1.6 along c). The plasmon is given for light polarised across c, where the crystal conducts best. With the transitions between bands, the lowest plasmon lies at 1.62 eV, where that polarisation's ε₁ rises through zero and ε₂, with the free electrons' part, is 2.3. With such a loss a zero counts only if its width is under a fifth of its energy, and this one's width is 0.31 eV. By axis, the lowest plasmons are: 1.62 eV across c and none under 8 eV (a zero at 0.49 eV is too damped) along c.", "Up to 8 eV, the mean ε₂ of the transitions between bands has a local peak of 9.6 at 4.1 eV. For light polarised across c, the ε₂ of the transitions between bands is already over 1 at 0.3 eV, the lowest energy that is looked at, so no onset is given. It is over 1 at the plasmon, so no clear window, in which it would stay under 1, opens there.", "At 633 nm, depending on the polarisation, it reflects 16% across c and 19% along c, a contrast of 3 points.", "Between 0.5 and 5 eV, a small sphere of it in water absorbs with its most prominent peak at 1.47 eV, where its cross-section for each volume is 32 μm² per μm³ and ε is −2.2 + 3.4i for the polarisation that absorbs most. By 5 eV that cross-section has risen further, to 43. The sphere's plasmon needs ε₁ near −3.5 and a small ε₂.", "From 0.50 eV to 1.46 eV, ε₁ is negative for one polarisation and positive for another, and that is the widest of several such stretches. But to count as hyperbolic it has to be larger in size than ε₂ in both, and no such range is 0.05 eV wide. Within that stretch it comes nearest at 0.80 eV, where ε is −17 + 21i across c and 16 + 19i along c."]}, "run_times": {"this_property": ["r²SCAN+rVV10 single point with independent-particle optics (16 atoms, 5×5×5 k-mesh, 309 bands, k·p interpolation between the k-points): 1.9 min on 16 vCPUs (Intel Xeon)."]}}